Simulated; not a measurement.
{"formula": "Cs2BaPa2O7", "space_group": "I4/mmm", "property": "effective masses", "method": {"name": "r²SCAN without spin–orbit coupling or phonons, as the bare bands' conductivity masses, averaged over each edge's carriers at 300 K", "program": "The DFT code and BoltzTraP2 26.3.1"}, "notes": ["A carrier's mass is the harmonic mean over directions.", "The distance to the next band is the least at one k-point, among the states within 0.1 eV of the edge.", "A density-of-states mass gives the effective density of states at 300 K, and can lie under the conductivity mass where a band isn't parabolic.", "Values are capped at 50 mₑ. A heavier mass is only rough, and the interpolation's noise can make it far too light.", "In reality an actinide's 5f bands are much changed by spin–orbit coupling and by correlation, which are left out, so the figures for any edge that is made of them are only a rough guide.", "Coordinates of k are in the reciprocal axes of the conventional cell.", "The remaining notes are on the crystal's structure and ground state.", "Few compounds of Pa have been made, so a missing competing phase is likelier than usual.", "Where empty 5f levels set the gap, that in r²SCAN can be far narrower than a hybrid functional's, and we haven't tested it against measurement.", "With spin–orbit coupling a gap in r²SCAN is usually too narrow, so it needn't be nearer the real one than the gap without."], "caution": "Some of these results are doubtful; see the notes after them.", "structure": {"cell": {"a": 4.439, "c": 23.931}, "sites": [["Cs", "4e", 0, 0, 0.1938], ["Ba", "2a", 0, 0, 0], ["Pa", "4e", 0, 0, 0.4076], ["O", "2b", 0, 0, 0.5], ["O", "4e", 0, 0, 0.3234], ["O", "8g", 0, 0.5, 0.0823]], "relaxed_in": "r²SCAN", "starting_structure": "a calculated one from the Alexandria database"}, "values": {"electron_mass_mₑ": 16, "electron_masses_by_direction_mₑ": {"in the ab plane": 10, "along c": "over 50"}, "electron_density_of_states_mass_mₑ": 9.4, "effective_density_of_conduction_states_at_300_K_per_cm3": 7.2e+20, "conduction_bottom_at": "Γ", "distance_to_the_next_conduction_band_eV": 0.0, "hole_mass_mₑ": 1.7, "hole_masses_by_direction_mₑ": {"in the ab plane": 2.7, "along c": 0.94}, "hole_density_of_states_mass_mₑ": 1.8, "effective_density_of_valence_states_at_300_K_per_cm3": 6.2e+19, "valence_top_at": "zone-boundary point k = (0, 0, 1)", "distance_to_the_next_valence_band_eV": 0.1}, "ground_state": {"method": "r²SCAN", "program": "dft", "energy_above_hull_meV_per_atom": 0, "magnetic_order": "none"}, "notes_on_the_results": {"notes": ["The conduction band comes within 0.02 eV of its bottom at the zone-boundary point k = (0, 0, 1) too.", "Electrons, whose edge lies at Γ: 10.5 mₑ in the ab plane and 320 along c, with a harmonic mean of 15.5. Their band comes within 0.02 eV of that edge at the zone-boundary point k = (0, 0, 1), where the gap counts as direct. Their density-of-states mass, with all bands and valleys, is 9.38 mₑ. At the edge's own wavevector, the next band lies 0.16 eV higher. Among the states within 0.1 eV of the edge, that vertical distance falls to zero.", "With spin–orbit coupling the conduction bottom is at the zone-boundary point k = (0.5, 0.5, 0), so the electrons' masses may differ from these."], "on_the_method": {"known_error": "We have no test on bands as narrow as its electrons', whose masses depend strongly on the functional, and whose real carriers often hop as small polarons."}}, "run_times": {"this_property": ["r²SCAN single point with band energies, 2 runs (12 atoms, 49 k-points): 8 s (bands at 1 k-point) and 11 s (bands at 35 k-points) on 4 vCPUs (AMD EPYC).", "r²SCAN single point with band energies, 4 runs (12 atoms, 49 k-points): from 11 s (bands at 131 k-points) to 18 s (bands at 320 k-points) on 16 vCPUs (AMD EPYC), summing to 54 s.", "BoltzTraP2, band interpolation and Boltzmann transport (12 atoms, 13 bands, 246 irreducible k-points): 6 s on 4 vCPUs (Intel Xeon).", "Together these used 16 vCPU-minutes."]}}